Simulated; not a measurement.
{"formula": "K2Ti(IO3)6", "space_group": "R-3", "property": "electric field gradients and quadrupole couplings", "method": {"name": "r²SCAN", "program": "dft", "known_error": "In our tests on 74 crystals, 83 quadrupole couplings of various elements lay typically 10% from the measured ones, and within 25% four times in five, though small ones can be far off."}, "notes": ["The gradients are for atoms at rest. Vzz is the tensor's principal value of largest size. A coupling is the size of eQVzz/h, for the isotope's tabulated quadrupole moment Q (Stone, IAEA, INDC(NDS)-0833, 2021). A site's number counts its element's sites in the structure's order.", "Spin–orbit coupling is left out, which can move the gradients at and beside I. In our tests it moved some heavy elements' by next to nothing, and Bi's in Bi₂Se₃ by over half.", "The remaining notes are on the crystal's structure and ground state.", "In a wide-gap oxide of Ti, V, Nb, Ta, Mo or W, the gap in r²SCAN is typically 0 to 15% below the measured edge of absorption, by our tests."], "values": {"sites": {"K": {"Vzz_1e21_V_per_m2": 1.38, "asymmetry": 0.0, "isotope": "39K", "quadrupole_coupling_size_MHz": 2.01, "highest_NQR_line_MHz": 1.01}, "Ti": {"Vzz_1e21_V_per_m2": -0.28, "asymmetry": 0.0, "isotope": "49Ti", "quadrupole_coupling_size_MHz": 1.65, "highest_NQR_line_MHz": 0.355}, "I": {"Vzz_1e21_V_per_m2": -57.1, "asymmetry": 0.37, "Vzz_axis": "at 55° to its shortest bond (to O)", "isotope": "127I", "quadrupole_coupling_size_MHz": 949, "highest_NQR_line_MHz": 277}, "O1": {"Vzz_1e21_V_per_m2": 14.2, "asymmetry": 0.12, "isotope": "17O", "quadrupole_coupling_size_MHz": 8.8, "highest_NQR_line_MHz": 2.63}, "O2": {"Vzz_1e21_V_per_m2": 15.4, "asymmetry": 0.21, "isotope": "17O", "quadrupole_coupling_size_MHz": 9.55, "highest_NQR_line_MHz": 2.84}, "O3": {"Vzz_1e21_V_per_m2": 12.7, "asymmetry": 0.1, "isotope": "17O", "quadrupole_coupling_size_MHz": 7.85, "highest_NQR_line_MHz": 2.35}}}, "structure": {"cell": {"a": 11.293, "c": 11.373}, "sites": [["K", "6c", 0, 0, 0.3243], ["Ti", "3a", 0, 0, 0], ["I", "18f", 0.0152, 0.4014, 0.7768], ["O", "18f", 0.0513, 0.5737, 0.3601], ["O", "18f", 0.0688, 0.5448, 0.1186], ["O", "18f", 0.0637, 0.1578, 0.1044]], "relaxed_in": "r²SCAN", "starting_structure": "a measured one from the Crystallography Open Database"}, "ground_state": {"method": "r²SCAN", "program": "dft", "energy_above_hull_meV_per_atom": 0, "magnetic_order": "none"}, "notes_on_the_results": {"notes": ["By Löwdin's projections, I's p orbital along the axis of Vzz holds 1.15 electrons, and the two across it 0.84 each on average. These counts move charge from anions to cations, so they compare only between sites with like neighbours, and to about 0.03 electron. In our tests such counts followed large changes of a gradient, but not always those of about 10%."]}, "run_times": {"this_property": ["r²SCAN single point with electric field gradients (27 atoms, 5×5×5 k-mesh): 15 s on 16 vCPUs (AMD EPYC).", "r²SCAN single point (27 atoms, 5×5×5 k-mesh): 17 s on 16 vCPUs (AMD EPYC).", "Together these used 8.5 vCPU-minutes."]}}